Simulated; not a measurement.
{"formula": "Na2CaHfS4", "space_group": "P2/m", "property": "orbital make-up of the electronic states", "method": {"name": "r²SCAN, with Löwdin's projections of the states", "program": "our DFT code", "known_error": "In our tests on 61 crystals, our DFT code and VASP agreed within 0.05 eV on a centre and 1 point on a share nine times in ten, but another choice of orbitals often changes a share by 10 to 60% of itself, and typically moves a centre by 0.1 eV, or by 0.3 for an early metal's d and 0.7 for a metal's p."}, "notes": ["Our DFT code projects the states on free atoms' orbitals, made orthogonal by Löwdin's method, and our own script averages over energy, so counts and shares are approximate.", "A shell's centre is the mean energy of the middle 80% of its filled states, over all its element's atoms, and its marks are the means around their 10% and 90% points. Its count includes its share of the bonds, so a formally empty shell has one too.", "Energies are from the valence-band top, and states are counted down to −17 eV. A shell may have gaps between its marks, so its centre is a mean and needn't be a level. Weight in a distant band can pull a mark far out, and the centre too.", "The shares of the highest filled and the lowest empty state are means over any states that are degenerate with them. Those within 0.3 eV can differ, since a flatter band nearby can outweigh that state.", "The rest of the states lies in shells that aren't named, such as most elements' outer s, or in no orbital, as between the atoms. Most metals' empty p shells aren't projected on, so their neighbours' counts and shares take in part of that weight.", "The empty d shell of Ca is projected on for the shares, and not for the counts.", "The d shell of Ca is wide enough to take in part of the neighbours' states, so its weight in the filled states can be too high.", "These states are calculated without spin–orbit coupling, which would split Hf 5d.", "The remaining notes are on the crystal's structure and ground state.", "The gap in r²SCAN is typically 20 to 30% too narrow, by our tests."], "structure": {"cell": {"a": 6.792, "b": 3.847, "c": 6.926, "beta": 108.32}, "sites": [["Na", "1a", 0, 0, 0], ["Na", "1e", 0.5, 0.5, 0], ["Ca", "1f", 0, 0.5, 0.5], ["Hf", "1g", 0.5, 0, 0.5], ["S", "2m", 0.2682, 0, 0.7242], ["S", "2n", 0.2797, 0.5, 0.2804]], "relaxed_in": "r²SCAN", "starting_structure": "a calculated one from the Alexandria database"}, "values": {"filled_shells": {"Hf 5d": {"electrons_per_atom": 2.5, "centre_eV": null, "lower_mark_eV": null, "upper_mark_eV": -1.7}, "S 3p": {"electrons_per_atom": 5.1, "centre_eV": -1.96, "lower_mark_eV": -3.5, "upper_mark_eV": -0.7}}, "shares_within_0.3_eV_of_the_valence_band_top_percent": {"S 3p": 96, "Ca 3d": 1, "Hf 5d": 1, "the rest": 1}, "shares_within_0.3_eV_of_the_conduction_band_bottom_percent": {"Hf 5d": 77, "S 3p": 9, "Ca 3d": 2, "the rest": 12}, "shares_of_the_highest_filled_state_percent": {"S 3p": 99, "the rest": 1}, "shares_of_the_lowest_empty_state_percent": {"Hf 5d": 77, "S 3p": 6, "Ca 3d": 4, "the rest": 12}}, "ground_state": {"method": "r²SCAN", "program": "our DFT code", "energy_above_hull_meV_per_atom": 33, "magnetic_order": "none"}, "notes_on_the_results": {"notes": ["Part of Hf 5d lies far down, among the s bands, which pull its lower mark down to −11.1 eV, and can pull its centre too, which comes out at −3.56 eV, so neither is given as a value."]}, "run_times": {"this_property": ["Our DFT code, r²SCAN single point with density of states, 2 runs (8 atoms, 112 k-points, 1,215-point k-mesh for the density of states): 20 to 22 s each on 16 vCPUs (Intel Xeon).", "Of these, the runs added for the analysis of the shells (methods run: r²SCAN) used 5.3 vCPU-minutes.", "Of these, the runs added for the analysis of the band edges (methods run: r²SCAN) used 5.9 vCPU-minutes.", "A calculation may also rest on runs that weren't added for it."]}}